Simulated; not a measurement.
{"formula": "Y2MnCuC", "space_group": "P4/mmm", "property": "altermagnetism and spin splitting", "method": {"name": "r²SCAN", "program": "dft", "known_error": "Its classing of a given order agreed with a second analysis for all 137 antiferromagnets in our tests, so it is as sure as the calculated order and structure."}, "notes": ["In the calculated order, spins are opposed in all of the Mn–Mn pairs at 3.87 Å and in none at 4.91 Å. The real crystal's pattern can be another.", "The remaining notes are on the crystal's structure and ground state.", "r²SCAN can give a metal moments that are too large, or that the real one lacks, and can choose the wrong order."], "structure": {"cell": {"a": 4.913, "c": 3.872}, "sites": [["Y", "2e", 0, 0.5, 0.5], ["Mn", "1a", 0, 0, 0], ["Cu", "1c", 0.5, 0.5, 0], ["C", "1b", 0, 0, 0.5]], "relaxed_in": "r²SCAN", "starting_structure": "a calculated one from the Alexandria database"}, "values": {"is_altermagnet": false, "largest_spin_moment_within_a_sphere_μB": 2.9}, "ground_state": {"method": "r²SCAN", "program": "dft", "energy_above_hull_meV_per_atom": 16, "magnetic_order": "antiferromagnetic"}, "notes_on_the_results": {"notes": ["It isn't an altermagnet, since a translation takes one spin's atoms to the other's, which makes the two spins' bands the same at every k-point. None of the orders that were searched is one."]}}